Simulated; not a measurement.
{"formula": "Eu(SO4)(OH)", "space_group": "P2_1/c", "property": "Mössbauer parameters", "of": {"nucleus": "151Eu"}, "method": {"name": "r²SCAN", "program": "dft", "known_error": "In our tests its isomer shifts missed 26 measured ones by 1.3 mm/s on average, of a range of 14."}, "notes": ["The parameters are for atoms at rest. Velocities are for the γ ray of 21.54 keV. The coupling is eQVzz, for the ground level's tabulated quadrupole moment Q of +903 mb (Stone, IAEA, INDC(NDS)-0833, 2021).", "The isomer shift is against EuF₃, from the density at the nucleus by a straight line that is fitted to the measured shifts of 26 sites. It spreads the shifts of Eu(II) about half as widely again as they are measured. For Eu(III) it has held only in oxides and a fluoride. Beside Cl and Br, r²SCAN left that ion partly divalent, and its shift 4 mm/s too low. We haven't compared this nucleus's calculated couplings with measured ones.", "Spin–orbit coupling is left out, which can move the gradients at and beside Eu. In our tests it moved some heavy elements' by next to nothing, and Bi's in Bi₂Se₃ by over half.", "The gradients are those of the magnetic state, whose order, uneven filling of the orbitals or slight distortion can give a site a gradient or an asymmetry that the structure's symmetry forbids.", "The remaining notes are on the crystal's structure and ground state.", "r²SCAN puts Eu's filled 4f levels too high, which narrows the gap of a compound of divalent Eu or closes it, and its volume can be 5% too small. It also binds trivalent Eu too weakly, by about 0.6 eV for each Eu atom beyond its usual error, in our test against measurement.", "Beside the open 4f shell of trivalent Ce, Eu or Yb, the gap in r²SCAN usually opens at the 4f levels, and was 4 to 8 times too narrow in our tests on five oxides.", "r²SCAN can choose the wrong magnetic order, or give one to a crystal that really has none."], "caution": "The crystal's structure or ground state is in some doubt; see the notes after the results.", "structure": {"cell": {"a": 4.456, "b": 12.336, "c": 6.984, "beta": 111.12}, "sites": [["Eu", "4e", 0.1614, 0.063, 0.3015], ["H", "4e", 0.2064, 0.6533, -0.028], ["S", "4e", 0.4104, 0.1466, 0.892], ["O", "4e", 0.1969, 0.0692, 0.9506], ["O", "4e", 0.2377, 0.2493, 0.8268], ["O", "4e", 0.2287, 0.5829, 0.0379], ["O", "4e", 0.297, 0.6649, 0.4295], ["O", "4e", 0.4802, 0.0984, 0.7196]], "relaxed_in": "r²SCAN", "starting_structure": "a measured one from the Crystallography Open Database"}, "values": {"sites": {"Eu": {"isomer_shift_mm_per_s": 0.6, "quadrupole_coupling_mm_per_s": null}}}, "ground_state": {"method": "r²SCAN", "program": "dft", "energy_above_hull_meV_per_atom": 0, "magnetic_order": "ferromagnetic", "kind_of_order_is_decided_in_this_method": false}, "notes_on_the_results": {"notes": ["At Eu the calculation gives a quadrupole coupling eQVzz of −9.72 mm/s, from Vzz = −7.74 at 34° to its shortest bond (to O) and η = 0.61, with Vzz in 10²¹ V/m².", "No quadrupole coupling is given as a value, since the f shell isn't half full, and this calculation can't be relied on for which of its orbitals are filled.", "No hyperfine field is given, since in our tests at Eu and Gd its contact part was 3 to 8 times the whole measured field.", "The remaining notes are on the crystal's structure and ground state.", "Its Eu has a moment of about 6 μB, which marks it as trivalent, or nearly so. The real trivalent ion has no moment in its ground state, since its orbital moment, which is left out here, cancels its spin. r²SCAN also puts its one empty majority-spin 4f level at or just above the Fermi level, which closes any real gap or makes it far too narrow.", "The magnetic order is undecided, since the lowest states are too close to rank with confidence."]}, "run_times": {"this_property": ["r²SCAN single point with electric field gradients (32 atoms, 108 k-points, spin-polarised): 93 s on 16 vCPUs (AMD EPYC)."]}}